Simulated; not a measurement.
{"formula": "Li2AgNp3S8", "space_group": "R3m", "property": "effective masses", "method": {"name": "r²SCAN without spin–orbit coupling or phonons, as the bare bands' conductivity masses, averaged over each edge's carriers at 300 K", "program": "The DFT code and BoltzTraP2 26.3.1", "known_error": "We have no test on magnets or on f bands, whose masses depend strongly on the functional."}, "notes": ["A carrier's mass is the harmonic mean over directions.", "The distance to the next band is the least at one k-point, among the states within 0.1 eV of the edge.", "The masses are averaged over magnetic domains.", "A density-of-states mass is that of one band with both spins which would hold as many carriers.", "The moments are held in their order, which a real crystal may have lost at 300 K. Another order, even of nearly the same energy, can halve or double a heavy mass.", "In reality an actinide's 5f bands are much changed by spin–orbit coupling and by correlation, which are left out, so the figures for any edge that is made of them are only a rough guide.", "Coordinates of k are in the reciprocal axes of the conventional cell.", "The remaining notes are on the crystal's structure and ground state.", "A partly filled 5f shell has several states in r²SCAN, and a calculation can end in one that is up to 0.1 eV per atom above the lowest, with another gap and another ranking of the magnetic orders.", "The ground state's moments on neptunium are the spins alone, without the orbital moments that spin–orbit coupling brings. The real moments on neptunium, and their order, may be quite different, or they may vanish.", "r²SCAN puts the filled 5f levels of neptunium too high and the empty ones too low, so the real gap may be much wider than r²SCAN's.", "r²SCAN can choose the wrong magnetic order, or give one to a crystal that really has none."], "caution": "Some of these results are doubtful; see the notes after them.", "values": {"electron_mass_mₑ": 2.6, "electron_masses_by_direction_mₑ": {"in the ab plane": 1.9, "along c": 9.8}, "electron_density_of_states_mass_mₑ": 4.2, "effective_density_of_conduction_states_at_300_K_per_cm3": 2.2e+20, "conduction_bottom_at": "near k = (0.37, 0.19, 0.48)", "distance_to_the_next_conduction_band_of_its_spin_eV": 0.15, "distance_to_the_conduction_bottom_of_the_other_spin_eV": 1.1, "hole_mass_mₑ": 2.8, "hole_masses_by_direction_mₑ": {"in the ab plane": 2.2, "along c": 5.9}, "hole_density_of_states_mass_mₑ": 2.3, "effective_density_of_valence_states_at_300_K_per_cm3": 8.5e+19, "valence_top_at": "zone-boundary point k = (0, 0.5, 1)", "distance_to_the_next_valence_band_of_its_spin_eV": 0.0, "distance_to_the_valence_top_of_the_other_spin_eV": 0.49}, "structure": {"cell": {"a": 8.029, "c": 18.14}, "sites": [["Li", "3a", 0, 0, 0], ["Li", "3a", 0, 0, 0.3877], ["Ag", "3a", 0, 0, 0.6077], ["Np", "9b", 0.167, 0.833, 0.8311], ["S", "3a", 0, 0, 0.2445], ["S", "3a", 0, 0, 0.7522], ["S", "9b", 0.1546, 0.8454, 0.0861], ["S", "9b", 0.1792, 0.8208, 0.5759]], "relaxed_in": "r²SCAN", "starting_structure": "a calculated one from the Alexandria database"}, "ground_state": {"method": "r²SCAN", "program": "dft", "energy_above_hull_meV_per_atom": 65, "magnetic_order": "ferromagnetic", "kind_of_order_is_decided_in_this_method": false}, "notes_on_the_results": {"notes": ["HSE06 puts the conduction bottom at zone-boundary point k = (0, 0, 1.5), so the electrons' masses may differ from these.", "The gap of these bands, 0.41 eV, is well under HSE06's, 1.02, so their edges may be other states than the real ones, or have other shapes.", "The remaining notes are on the crystal's structure and ground state.", "The magnetic order is undecided, since an order that lay near or below parallel spins in rougher runs has no final run on this structure.", "A distortion to a lower symmetry strains the crystal by up to 0.7% and shifts atoms by up to 0.07 Å, which is averaged out in the structure that is given."]}, "run_times": {"this_property": ["r²SCAN single point with band energies, 6 runs (14 atoms, 5×5×5 k-mesh, spin-polarised): from 6.5 min (bands at 320 k-points) to 20 min (bands at 296 k-points) on 16 vCPUs, summing to 83 min.", "BoltzTraP2, band interpolation and Boltzmann transport (14 atoms, 10 bands, 598 irreducible k-points): 10 s on 4 vCPUs (AMD EPYC).", "Together these used 22 vCPU-hours."]}}